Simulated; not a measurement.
{"material": "amorphous Co₇₁Ti₁₅B₁₄", "nominal_atomic_percent": {"B": 14.0, "Co": 71.0, "Ti": 15.0}, "how_its_cells_were_made": "The learned potential PET-OMat-S 1.0 cooled 4 melts of about 100 atoms (starting temperature 2600 to 3200 K) at 73 to 87 K/ps, with its pressure corrected to DFT's, to 45% of their starting temperature, and then to 300 K in a few ps. VASP, in r²SCAN at one k-point, with collinear spin from a ferromagnetic start, then relaxed each glass's atoms and volume at 0 K. So fast a quench leaves more disorder than a real glass has, and the composition may really crystallise or unmix.", "cell": "Number 4 of 4. One cell's values scatter about the glass's.", "atoms_in_the_cell": {"B": 14, "Co": 72, "Ti": 15}, "structure": {"method": "A learned potential's quench, relaxed in r²SCAN by VASP.", "cubic_cell_side_angstrom": 10.311, "positions_angstrom": {"B": [[8.15, 9.23, 4.4], [9.65, 10.09, 7.68], [4.68, 9.9, 9.8], [5.15, 4.06, 2.78], [9.04, 6.58, 5.39], [4.42, 2.34, 2.34], [8.72, 3.53, 10.21], [3.16, 2.67, 7.25], [6.26, 7.95, 6.93], [1.03, 0.52, 0.76], [7.56, 2.24, 0.12], [1.68, 8.63, 9.53], [9.23, 2.36, 6.46], [8.85, 6.97, 8.61]], "Co": [[3.74, 4.52, 6.31], [8.1, 5.24, 9.23], [3.77, 5.52, 4.07], [0.31, 8.98, 0.67], [10.03, 1.75, 8.1], [6.18, 7.25, 1.39], [4.03, 1.43, 8.94], [8.2, 0.82, 3.93], [7.93, 2.84, 8.38], [6.34, 9.64, 5.58], [0.09, 6.63, 7.07], [3.91, 3.91, 8.69], [1.01, 0.18, 9.07], [4.69, 8.05, 4.3], [8.65, 2.64, 1.8], [2.47, 7.35, 3.34], [6.22, 2.73, 1.61], [4.15, 8.24, 6.65], [7.46, 2.94, 5.77], [3.43, 2.48, 5.3], [6.47, 9.31, 3.15], [2.57, 9.22, 4.66], [4.34, 7.86, 9.85], [1.86, 2.45, 8.83], [5.38, 6.31, 5.84], [1.78, 3.95, 0.29], [6.52, 9.21, 0.2], [1.76, 9.63, 2.47], [2.81, 9.97, 0.3], [3.78, 0.7, 3.36], [0.16, 2.26, 0.25], [4.28, 6.22, 7.93], [8.52, 7.49, 0.32], [5.92, 3.24, 9.59], [3.05, 5.73, 10.03], [0.29, 7.29, 2.25], [7.12, 7.58, 4.96], [2.26, 7.28, 8.27], [5.4, 2.35, 7.1], [10.23, 9.38, 3.99], [0.9, 2.94, 6.3], [6.46, 0.94, 9.32], [5.36, 5.51, 9.94], [4.11, 3.68, 0.83], [3.07, 3.48, 3.17], [2.35, 7.6, 0.92], [0.51, 7.19, 4.69], [5.98, 5.96, 3.43], [9.72, 4.82, 1.17], [5.56, 9.49, 8.05], [9.67, 5.22, 3.59], [10.06, 0.65, 5.84], [5.47, 3.97, 4.89], [1.77, 5.45, 2.11], [8.7, 9.24, 2.12], [3.16, 9.56, 8.31], [7.26, 0.69, 1.59], [10.23, 4.05, 8.97], [7.57, 5.23, 5.06], [6.59, 7.2, 9.09], [4.82, 0.89, 1.01], [7.85, 8.96, 8.21], [2.46, 1.76, 1.48], [10.11, 0.88, 2.31], [10.15, 8.41, 8.65], [9.06, 8.62, 6.14], [2.0, 0.96, 6.94], [2.62, 6.74, 5.8], [7.32, 3.73, 3.41], [0.76, 3.28, 2.46], [4.2, 6.0, 1.79], [7.77, 6.65, 7.04]], "Ti": [[1.82, 4.88, 7.72], [5.89, 1.61, 4.1], [1.42, 4.7, 4.77], [0.47, 6.39, 9.96], [9.48, 2.9, 4.27], [8.28, 7.09, 3.04], [1.57, 1.33, 4.22], [1.26, 8.94, 6.65], [7.11, 4.93, 1.2], [9.26, 4.58, 6.79], [4.27, 8.89, 1.97], [4.11, 0.31, 6.06], [6.3, 4.63, 7.44], [8.91, 0.2, 9.96], [7.61, 0.78, 6.92]]}}, "density": {"method": "The volume that VASP's r²SCAN gave after the learned potential's quench.", "known_error": "Against 31 measured amorphous metals it was 3% high on average, and its root-mean-square error in a change was 9%.", "g_per_cm3": 7.74}}